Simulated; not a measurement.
{"formula": "C8H16N2O2", "space_group": "P2_1/c", "property": "effective masses", "method": {"name": "r²SCAN+rVV10 without spin–orbit coupling or phonons, as the bare bands' conductivity masses, averaged over each edge's carriers at 300 K", "program": "The DFT code and BoltzTraP2 26.3.1"}, "notes": ["A carrier's mass is the harmonic mean over directions.", "The distance to the next band is the least at one k-point, among the states within 0.1 eV of the edge.", "Values are capped at 50 mₑ. A heavier mass is only rough, and the interpolation's noise can make it far too light.", "Coordinates of k are in the reciprocal axes of the conventional cell.", "The remaining notes are on the crystal's structure and ground state.", "In a crystal of molecules, the gap in r²SCAN+rVV10 was typically 35 to 45% narrower than by G₀W₀ in our tests."], "values": {"electron_mass_mₑ": 7.3, "electron_masses_by_direction_mₑ": {"at 8° from c": 5.2, "at 8° from the normal to the bc plane": 8.1, "along b": 11}, "electron_density_of_states_mass_mₑ": 8.5, "effective_density_of_conduction_states_at_300_K_per_cm3": 6.2e+20, "conduction_bottom_at": "Γ", "distance_to_the_next_conduction_band_eV": 0.0, "hole_mass_mₑ": 7.2, "hole_masses_by_direction_mₑ": {"along a": 2.4, "along b": "over 50", "normal to the ab plane": "over 50"}, "hole_density_of_states_mass_mₑ": 13, "effective_density_of_valence_states_at_300_K_per_cm3": 1.2e+21, "valence_top_at": "zone-boundary point k = (0, 0, 0.5)", "distance_to_the_next_valence_band_eV": 0.0}, "structure": {"cell": {"a": 4.709, "b": 10.693, "c": 10.329, "beta": 114.34}, "sites": [["C", "4e", 0.0218, 0.1171, 0.3816], ["C", "4e", 0.0863, 0.6664, 0.7168], ["C", "4e", 0.2083, 0.6998, 0.2318], ["C", "4e", 0.2581, 0.6452, 0.3768], ["H", "4e", 0.0471, 0.6263, 0.6137], ["H", "4e", 0.1339, 0.1635, 0.7714], ["H", "4e", 0.0348, 0.639, 0.3855], ["H", "4e", 0.2545, 0.6079, 0.7995], ["H", "4e", 0.3206, 0.5474, 0.058], ["H", "4e", 0.3589, 0.5516, 0.391], ["H", "4e", 0.4289, 0.6982, 0.2203], ["H", "4e", 0.4135, 0.7056, 0.4617], ["O", "4e", 0.3028, 0.115, 0.4068], ["N", "4e", 0.0973, 0.5408, 0.0504]], "relaxed_in": "r²SCAN+rVV10", "starting_structure": "a measured one from the Crystallography Open Database"}, "ground_state": {"method": "r²SCAN+rVV10", "program": "dft", "energy_above_hull_meV_per_atom": 116, "magnetic_order": "none"}, "notes_on_the_results": {"notes": ["The valence band comes within 0.02 eV of its top at Γ too.", "Holes, whose edge lies at the zone-boundary point k = (0, 0, 0.5): 2.43 mₑ along a, 320 along b and 400 normal to the ab plane, with a harmonic mean of 7.19. Their band comes within 0.02 eV of that edge at Γ, where the gap counts as direct. Their density-of-states mass, with all bands and valleys, is 13.4 mₑ. Two bands meet at the edge, to within 5 meV.", "The remaining notes are on the crystal's structure and ground state.", "Its volume ends 8% smaller than in the measured structure from which it began. The calculation leaves out thermal and zero-point expansion."], "on_the_method": {"known_error": "We have no test on crystals of molecules or on bands as narrow as its electrons' and holes', whose masses depend strongly on the functional, and whose real carriers often hop as small polarons."}}, "run_times": {"this_property": ["r²SCAN+rVV10 single point with band energies, 6 runs (56 atoms, 24 k-points): from 6 s (bands at 1 k-point) to 32 s (bands at 320 k-points) on 16 vCPUs, summing to 2.0 min.", "BoltzTraP2, band interpolation and Boltzmann transport (56 atoms, 4 bands, 419 irreducible k-points): 3 s on 4 vCPUs (AMD EPYC).", "Together these used 32 vCPU-minutes."]}}